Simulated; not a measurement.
{"formula": "Sc3CoGa5", "space_group": "Amm2", "property": "plasma frequency and Fermi velocity", "method": {"name": "r²SCAN", "program": "Our DFT code and BoltzTraP2 26.3.1", "known_error": "In our tests on 28 metals, its plasma frequencies missed the measured ones by 13% in the median and were mostly too high, most of all in the magnets Fe and FeSn, at 1.7 and 2.6 times the measured."}, "notes": ["BoltzTraP2 interpolated the bands from 310 irreducible k-points. The sums over the Fermi surface are at 300 K, without spin–orbit coupling. The plasma frequency is Drude's, unscreened. All electrons are taken to have one mean free path λ, which isn't calculated. Correlations that make electrons heavier are left out.", "These are the figures of the magnetic order that is given, and can change much with that order.", "The remaining notes are on the crystal's structure and ground state.", "r²SCAN puts the magnetic metals Cr, Fe and Co too low in energy beside many of their compounds, so one that has been made can seem unstable, most of all where that element is among its competing phases."], "caution": "The crystal's structure or ground state is in some doubt; see the notes after the results.", "structure": {"cell": {"a": 4.085, "b": 11.761, "c": 6.337}, "sites": [["Sc", "2a", 0, 0, 0], ["Sc", "4d", 0, 0.2156, 0.3367], ["Co", "2b", 0.5, 0, 0.3137], ["Ga", "2a", 0, 0, 0.5171], ["Ga", "4e", 0.5, 0.1293, 0.6468], ["Ga", "4e", 0.5, 0.1557, 0.0544]], "relaxed_in": "r²SCAN", "starting_structure": "a calculated one from the Materials Project"}, "values": {"plasma_frequency_eV": 1.63, "rms_fermi_velocity_1e5_m_per_s": 2.92, "resistivity_times_mean_free_path_1e-16_ohm_m2": 58.0, "lowest_plasma_frequency_eV": 1.35, "highest_plasma_frequency_eV": 1.96, "resistivity_times_mean_free_path_along_best_axis_1e-16_ohm_m2": 43.0, "resistivity_times_mean_free_path_along_worst_axis_1e-16_ohm_m2": 73.6}, "ground_state": {"method": "r²SCAN", "program": "our DFT code", "energy_above_hull_meV_per_atom": 49, "magnetic_order": "antiferromagnetic"}, "repeats": [{"of": "a sum over the Fermi surface", "report": ["Fermi surface at 300 K, on the structure that our DFT code relaxed, by BoltzTraP2 on VASP's bands in r²SCAN without spin–orbit coupling.", "The plasma frequency is 1.98 eV along a, 1.51 along b and 1.34 along c, with a root mean square of 1.63. The root-mean-square velocity is 2.93 × 10⁵ m/s. On its own k-mesh and at 300 K, this sum has 0.20 states per eV and atom at the Fermi level.", "With one mean free path for all electrons, the resistivity times that path is 42.7 × 10⁻¹⁶ Ω m² along a, 67.6 along b and 74.9 along c, with a harmonic mean of 58.2.", "Each run chooses its own uniform k-mesh, which here has 1,944 points, so part of any difference from another run may be the mesh's."], "run_times": {"this_calculation": ["BoltzTraP2, band interpolation and Boltzmann transport, 3 runs (18 atoms): from 3 s (14 bands, 52 irreducible k-points) to 3 s (12 bands, 310 irreducible k-points) on 4 vCPUs, summing to 9 s."]}}], "notes_on_the_results": {"notes": ["The plasma frequency is 1.96 eV along a, 1.52 along b and 1.35 along c, with a root mean square of 1.63. On their own k-mesh, these sums have 0.20 states per eV and atom at the Fermi level.", "The resistivity times λ is 43.0 × 10⁻¹⁶ Ω m² along a, 67.1 along b and 73.6 along c, with a harmonic mean of 58.0.", "The remaining notes are on the crystal's structure and ground state.", "The crystal lies 49 meV per atom above another structure of this formula, one built by analogy with a form of Lu₃CoGa₅, in space group P-62m.", "Only some starts reach its moments, and DFT often gives such a metal moments that the real one lacks, so this one's may not be real."]}, "run_times": {"this_property": ["Our DFT code, r²SCAN single point with band energies, 5 runs (18 atoms, 320 k-points, spin-polarised): from 55 s (bands at 52 k-points) to 3.1 min (bands at 310 k-points) on 16 vCPUs, summing to 10 min.", "BoltzTraP2, band interpolation and Boltzmann transport, 3 runs (18 atoms, 12 bands): from 4 s (52 irreducible k-points) to 6 s (310 irreducible k-points) on 4 vCPUs (AMD EPYC), summing to 15 s.", "Together these used 2.7 vCPU-hours."]}}